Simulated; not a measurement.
{"formula": "NH4MnF3", "space_group": "Pnma", "property": "band gap", "method": {"name": "HSE06, without phonons or spin–orbit coupling", "program": "dft"}, "notes": ["Excitations within a partly filled d shell can absorb light far below this gap.", "Coordinates of k are in the reciprocal axes of the conventional cell.", "The remaining notes are on the crystal's structure and ground state.", "r²SCAN+U can choose the wrong magnetic order, or give one to a crystal that really has none."], "values": {"band_gap_eV": 5.37, "gap_type": "indirect", "valence_top_at": "zone-boundary point k = (0, 0.5, 0.5)", "conduction_bottom_at": "Γ", "least_direct_gap_eV": 5.46, "least_direct_gap_at": "Γ", "sizes_of_the_largest_moments_within_atomic_spheres_μB": {"Mn": 4.27}}, "structure": {"cell": {"a": 5.931, "b": 8.588, "c": 5.941}, "sites": [["N", "4c", 0.0009, 0.25, 0.502], ["H", "4c", 0.0306, 0.25, 0.6724], ["H", "4c", 0.3296, 0.25, 0.0211], ["H", "8d", 0.0709, 0.1526, 0.429], ["Mn", "4a", 0, 0, 0], ["F", "4c", 0.0192, 0.25, 0.9771], ["F", "8d", 0.2237, 0.0117, 0.2763]], "relaxed_in": "r²SCAN+U (U = 1.7 eV on Mn)", "starting_structure": "a calculated one from the Materials Project"}, "ground_state": {"method": "r²SCAN+U", "program": "dft", "energy_above_hull_meV_per_atom": 0, "band_gap_eV": 4.23, "magnetic_order": "antiferromagnetic"}, "notes_on_the_results": {"on_the_method": {"known_error": "We have no test on such salts of divalent manganese, and in our tests on ten ionic halides without moments, to which it gave 4 to 6 eV, HSE06 was 1.1 to 2.6 eV narrower than the measured band gap."}}, "run_times": {"this_property": ["HSE06 single point with band energies (36 atoms, 24 k-points, bands at 5 k-points, spin-polarised): 50 s on 16 vCPUs (AMD EPYC)."]}}